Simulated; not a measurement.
{"formula": "LaV2Ir2", "space_group": "I4/mmm", "property": "relaxed structure and formation energy", "method": {"name": "r²SCAN", "program": "dft", "known_error": "On magnetic metals in our tests, it missed measured formation enthalpies by 0.08 eV per atom and volumes by 2% on average. Its competing phases and elements may have used any of our builds. Put on one zero, their energies agreed within 0.13 meV per atom in nine of ten, but about one magnetic run in fifty ended in another state."}, "notes": ["A learned potential took the relaxation's first steps, and DFT finished it. No distortion of lower symmetry was looked for, except any that an order of spins or orbitals brings, so the crystal may be unstable against one.", "The values with spin–orbit coupling rest on a further run, with no atom moved and the spins started along c. All the others leave it out.", "The hull is built from a list of measured and predicted phases of these elements, in the same method. Most of those were relaxed by a learned potential and then loosely by DFT, which in a few left the potential's cell as it was.", "In our tests the cohesive energies of 22 transition metals missed by 0.4 eV per atom on average, and a compound carries its elements' errors in proportion.", "The states at the Fermi level are averaged over about 0.1 eV.", "The formation energy is relative to double hcp La, bcc V and fcc Ir.", "Our list of phases has no other structure of this formula, so none was compared."], "caution": "Some of these results are doubtful; see the notes after them.", "values": {"formation_energy_eV_per_atom": -0.602, "energy_above_hull_meV_per_atom": 67, "cohesive_energy_eV_per_atom": 6.11, "band_gap_eV": 0.0, "states_at_fermi_level_per_eV_per_atom": 0.6, "unenhanced_sommerfeld_coefficient_mJ_per_K2_per_mol_of_atoms": 1.42, "density_g_per_cm3": 10.95, "volume_Å3_per_atom": 18.95, "magnetic_order": "antiferromagnetic", "kind_of_order_is_decided_in_this_method": true, "net_moment_μB_per_formula_unit": 0.0, "formation_energy_with_spin_orbit_eV_per_atom": -0.605, "band_gap_with_spin_orbit_eV": 0.0, "states_at_fermi_level_with_spin_orbit_per_eV_per_atom": 0.62, "dimensions_of_bonding": 3, "is_polar": false, "nearest_neighbours_Å": {"V–Ir": 2.47, "La–Ir": 3.31}, "neighbours": {"La": "8 Ir at 3.31 Å and 8 V at 3.37 Å", "V": "4 Ir at 2.47 Å, 4 V at 3.01 Å and 4 La at 3.37 Å [distorted cuboctahedron]", "Ir": "4 V at 2.47 Å, 1 Ir at 2.74 Å and 4 La at 3.31 Å"}, "lowest_mixture_of_other_formulas": [{"formula": "V3Ir", "space_group": "Pm-3n", "share_of_atoms": 0.533, "formation_energy_eV_per_atom": -0.563, "structure_is_from": "the Materials Project"}, {"formula": "LaIr", "space_group": "P6_3/mmc", "share_of_atoms": 0.267, "formation_energy_eV_per_atom": -0.8, "structure_is_from": "Alexandria"}, {"formula": "LaIr2", "space_group": "Fd-3m", "share_of_atoms": 0.2, "formation_energy_eV_per_atom": -0.781, "structure_is_from": "the Materials Project"}], "energy_above_that_mixture_meV_per_atom": 67}, "structure": {"cell": {"a": 4.262, "c": 10.434}, "sites": [["La", "2a", 0, 0, 0], ["V", "4d", 0, 0.5, 0.25], ["Ir", "4e", 0, 0, 0.3688]], "relaxed_in": "r²SCAN", "before_relaxation": {"source": "a calculated one from the Alexandria database", "space_group": "I4/mmm", "cell": {"a": 4.282, "c": 10.406}, "sites": [["La", "2a", 0, 0, 0], ["V", "4d", 0, 0.5, 0.25], ["Ir", "4e", 0, 0, 0.3689]]}}, "notes_on_the_results": {"notes": ["Only some starts reach its moments, and DFT often gives such a metal moments that the real one lacks, so this one's may not be real."]}, "run_times": {"relaxation_and_ground_state": ["The learned potential PET-OMat, first guess at the structure, which DFT may not use (5 atoms): 8 s on 4 vCPUs (Intel Xeon).", "r²SCAN single point, 15 runs: from 4 s (5 atoms, 392 k-points, light settings) to 17 s (10 atoms, 216 k-points, spin-polarised, light settings) on 4 vCPUs (AMD EPYC), summing to 2.2 min.", "r²SCAN single point, 3 runs (10 atoms, spin-polarised): from 14 s to 18 s (both of those: 256 k-points, light settings) on 16 vCPUs, summing to 46 s.", "r²SCAN relaxation, 2 runs (5 atoms, 400 k-points): 9 s (6 steps) and 10 s (4 steps) on 4 vCPUs (AMD EPYC).", "r²SCAN relaxation, 2 runs (10 atoms, spin-polarised, 4 steps): 18 s (196 k-points) and 22 s (486 k-points) on 16 vCPUs.", "r²SCAN single point with band energies (10 atoms, 486 k-points, bands at 126 k-points, spin-polarised): 24 s on 16 vCPUs (Intel Xeon).", "r²SCAN single point with density of states (10 atoms, 147 k-points, 1,176-point k-mesh for the density of states, spin-polarised): 19 s on 16 vCPUs (AMD EPYC).", "r²SCAN+SOC single point with density of states (10 atoms, 147 k-points, 1,176-point k-mesh for the density of states): 92 s on 16 vCPUs (Intel Xeon).", "Together these used 70 vCPU-minutes."]}}